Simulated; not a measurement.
{"formula": "Mg5MnCl12", "space_group": "C2/m", "property": "effective masses", "method": {"name": "r²SCAN+U+rVV10 without spin–orbit coupling or phonons, as the bare bands' conductivity masses, averaged over each edge's carriers at 300 K", "program": "The DFT code and BoltzTraP2 26.3.1"}, "notes": ["The layers lie in the ab plane.", "A carrier's mass is the harmonic mean over directions.", "The distance to the next band is the least at one k-point, among the states within 0.1 eV of the edge.", "A density-of-states mass is that of one band with both spins which would hold as many carriers.", "The moments are held in their order, which a real crystal may have lost at 300 K. Another order, even of nearly the same energy, can halve or double a heavy mass.", "Values are capped at 50 mₑ. A heavier mass is only rough, and the interpolation's noise can make it far too light.", "The calculated cell is nearly 3 copies of a smaller one. That folds the bands, so the next band can be the same one, brought from another wavevector.", "These masses can depend strongly on the U, and with the same U two codes differed by a quarter in one of our tests. Real carriers in such a crystal may hop as small polarons, which are left out.", "The remaining notes are on the crystal's structure and ground state.", "In our tests on five chlorides and bromides, the gap in r²SCAN with a U was up to 1.5 eV too narrow.", "r²SCAN+U+rVV10 can choose the wrong magnetic order, or give one to a crystal that really has none."], "caution": "Some of these results are doubtful; see the notes after them.", "structure": {"cell": {"a": 6.294, "b": 10.902, "c": 11.847, "beta": 100.19}, "sites": [["Mg", "2a", 0, 0, 0], ["Mg", "4g", 0, 0.3334, 0], ["Mg", "4h", 0, 0.1667, 0.5], ["Mn", "2d", 0, 0.5, 0.5], ["Cl", "4i", 0.2012, 0, 0.6184], ["Cl", "4i", 0.3724, 0, 0.1171], ["Cl", "8j", 0.1278, 0.1666, 0.8831], ["Cl", "8j", 0.2085, 0.3309, 0.6184]], "relaxed_in": "r²SCAN+U+rVV10 (U = 1.7 eV on Mn)", "starting_structure": "a calculated one from the Alexandria database"}, "values": {"electron_mass_mₑ": 5.4, "electron_masses_by_direction_mₑ": {"along b": 3.6, "along a": 3.6, "normal to the ab plane": "over 50"}, "electron_mass_within_layers_mₑ": 3.6, "electron_density_of_states_mass_mₑ": 8.0, "effective_density_of_conduction_states_at_300_K_per_cm3": 5.7e+20, "distance_to_the_next_conduction_band_of_its_spin_eV": 0.01, "distance_to_the_conduction_bottom_of_the_other_spin_eV": 0.66, "hole_mass_mₑ": 17, "hole_masses_by_direction_mₑ": {"along a": 12, "along b": 12, "normal to the ab plane": "over 50"}, "hole_mass_within_layers_mₑ": 12, "hole_density_of_states_mass_mₑ": 14, "effective_density_of_valence_states_at_300_K_per_cm3": 1.3e+21, "distance_to_the_next_valence_band_of_its_spin_eV": 0.0, "distance_to_the_valence_top_of_the_other_spin_eV": 0.78}, "ground_state": {"method": "r²SCAN+U+rVV10", "program": "dft", "energy_above_hull_meV_per_atom": 1, "magnetic_order": "ferromagnetic", "kind_of_order_is_decided_in_this_method": false}, "notes_on_the_results": {"notes": ["Electrons: 3.57 mₑ along b, 3.57 along a and 4800 normal to the ab plane, with a harmonic mean of 5.35. Within the layers the harmonic mean is 3.57. Their density-of-states mass, that of one band with both spins which would hold as many carriers as all their valleys do, is 8.02 mₑ. At the edge's own wavevector, the next band of its spin lies 0.16 eV higher. Among the states within 0.1 eV of the edge, that vertical distance falls to about 0.01 eV. The other spin's edge lies about 0.66 eV higher.", "Holes: 11.8 mₑ along a, 11.9 along b and 220 normal to the ab plane, with a harmonic mean of 17.3. Within the layers the mass runs from 11.8 mₑ along a to 11.9 along b, with a harmonic mean of 11.8. Their density-of-states mass, that of one band with both spins which would hold as many carriers as all their valleys do, is 14.1 mₑ. At the edge's own wavevector, the next band of its spin lies 0.11 eV lower. Among the states within 0.1 eV of the edge, that vertical distance falls to zero. The other spin's edge lies about 0.78 eV lower.", "The remaining notes are on the crystal's structure and ground state.", "The magnetic order is undecided, since the lowest states are too close to rank with confidence."], "on_the_method": {"known_error": "We have no test on magnets or on bands as narrow as its electrons' and holes', whose masses depend strongly on the functional and the U, and whose real carriers often hop as small polarons."}}, "run_times": {"this_property": ["r²SCAN+U+rVV10 single point with band energies, 6 runs (18 atoms, 96 k-points, spin-polarised): from 8 s (bands at 1 k-point) to 2.4 min (bands at 320 k-points) on 16 vCPUs, summing to 6.1 min.", "BoltzTraP2, band interpolation and Boltzmann transport (18 atoms, 5 bands, 558 irreducible k-points): 4 s on 4 vCPUs (Intel Xeon).", "Together these used 98 vCPU-minutes."]}}